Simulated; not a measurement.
{"film": "amorphous In–Ga oxide (In:Ga = 1:1)", "defect": "one added H", "method": "Plane-wave PAW DFT in VASP 6.6.1, with the potentials In_d, Ga_d_GW, Zn, O and H, at 450 eV, in a periodic amorphous cell of about 72 metal atoms, made self-consistent at the one k-point (¼, ¼, ¼). Each run begins with a rough one in PBEsol, which in a charged cell gives a BRMIX warning, as it starts from neutral atoms. Every run is a single point at a structure that r²SCAN relaxed in our DFT code, in a cell that a learned potential had quenched. A defect's structure is a minimum from a search about one site. It needn't be the lowest there, nor its charge the stable one. The cell has one defect for about 100 O, and a uniform background cancels any charge. Its O are matched to the perfect film's by the least movement, which also names any vacant site, and a distance from the defect is from the nearest of that site and its H. r²SCAN and LAK are meta-GGAs, and HSE06 is a screened hybrid. A quadrupole coupling, as NMR sees it, is C_Q = eQV_zz/h, where V_zz is the largest principal value in size of the electric field gradient at the nucleus, with the atoms at rest and no spin. η is that tensor's asymmetry, from 0 to 1, and near 1 the sign of C_Q means little. Q is 2.85783 for ²H, −25.58 for ¹⁷O, 772 for ¹¹⁵In, 107 for ⁷¹Ga and 122 for ⁶⁷Zn, in mb (Pyykkö, Mol. Phys. 116, 1328, 2018), the last good to 8%. The cores are frozen, so their polarisation is left out. The atoms described are any H, any hydroxyl's O, the nearest metal to any H on metal and, where electrons are trapped, the nearby metal or pair of metals whose spheres gain most s electrons in r²SCAN. Beside an H, those must also match the metals that hold the electrons in our DFT code. If that leaves no O or no metal, the most changed one is added, which is that within 4 Å whose 1s level the defect moves most, up or down. In, Ga and Zn count as bonded to O within 2.65, 2.35 and 2.5 Å, and to H within 2.45, 2.2 and 2.25, and H to O within 1.3.", "film's_making": "The film is modelled by 8 cubic, periodic and stoichiometric cells of 180 atoms, with no surface and no hydrogen of their own. A learned potential cooled each from a melt, at 10 K/ps from 1,900 to 700 K, at no pressure. r²SCAN relaxed the cells to zero pressure, though a cube keeps a shear stress of about 1 GPa, and aged them: it put a vacancy (neutral, and +2) or a proton at each O, or a hydride beside each metal atom, relaxed, undid that and relaxed again, and kept any form that was over 0.04 eV lower with no O–O or metal–metal bond. A wider search can still find lower ones. A sputtered or ALD film isn't made so, and its structure may differ.", "known_errors": "Against PySCF's r²SCAN with all electrons in 11 small molecules, the gradients at In, Ga and Zn were on average 10 to 12% too small with the usual potentials, and 2 to 4% with semicore ones, which free the next s and p shells. With either they were about 4% too small at O, and 3% too large at H. In four cells of amorphous InGaZnO₄, semicore potentials raised In's by 10%, Ga's by 9% and Zn's by 4%. No value here is corrected for that. In five defects' cells with the usual potentials, a cutoff of 600 eV or four k-points moved an element's in r²SCAN by under 1% on average. No larger cell was tried, and no second code has repeated a film.", "lab_check": "Against seven measured couplings of Zn, Ga and O in crystalline oxides and hydroxides, r²SCAN's median miss was 20%, which misses our bar of 15%, LAK's 20% and HSE06's 18%. r²SCAN's were 20 to 26% too small at three Ga, 43% at the one Zn, and up to 17% too large at three O. With semicore potentials, which we tried afterwards, its median miss was 18%. We found none at In or H, or in a film.", "series": "Quadrupole couplings: added H atoms in amorphous In–Ga oxide (In:Ga = 1:1)", "cell": {"name": "cell 5, site 125", "atoms_with_no_defect": "In36 Ga36 O108", "side_Å": 13.21, "film's_density_g/cm³": 6.02}, "charge": "−1", "hydrogen_is": "a hydroxyl", "atoms_within_4_Å_of_the_defect_or_described_below,_by_their_numbers_in_this_cell,_xyz_in_Å": "H 180: 0.00 0.00 0.00; O 149: -0.45 0.72 -0.49; O 170: 0.78 -1.20 0.83; Ga 53: -0.21 -0.64 2.31; In 30: -1.20 -0.52 -2.19; In 5: 0.86 2.35 -0.47; Ga 70: 2.47 -0.50 0.48; O 75: -1.84 0.15 1.83; O 151: -1.35 -2.11 -0.79; O 164: 0.75 -1.43 -2.22; Ga 41: 0.51 -2.63 -0.73; O 154: 2.42 1.34 0.53; Ga 59: -2.98 0.22 0.30; O 77: 0.90 0.63 3.01; O 91: -2.95 0.44 -1.49; O 125: 0.26 3.15 1.44; O 156: 3.28 -0.58 -1.17; O 145: 1.54 2.13 -2.65; O 169: -0.59 3.30 -1.76; O 176: 2.37 -2.98 -0.24; Ga 46: 0.33 2.37 3.10; In 9: -0.50 1.83 -3.48", "about_this_form": ["A wider search in r²SCAN has since found a lower form at this site and charge.", "In r²SCAN this form's highest filled level lies over the conduction edge or within 0.3 eV of it, so in a larger cell the band may take its electrons.", "Its H is bonded as at charge +1, and metals nearby trap the two further electrons. Except in Ga-rich films with no In, such forms nearly always lie over their site's form at +1 in HSE06, even with the Fermi level at the conduction edge.", "The film doesn't go back once this defect is undone, so its changes include a lasting rearrangement."], "nuclei": [{"nucleus": "²H of atom 180", "is": "a hydroxyl's H", "neighbours_(and_how_many_O_each_metal_has)": "nearest O at 0.980 and 1.66 Å; its O has In at 2.09 Å (6 O), In at 2.23 Å (5 O)", "C_Q_MHz": {"r²SCAN": 0.233, "LAK": 0.232, "HSE06": 0.235}, "η": {"r²SCAN": 0.04, "LAK": 0.04, "HSE06": 0.04}}, {"nucleus": "¹⁷O of atom 149", "is": "a hydroxyl's O", "neighbours_(and_how_many_O_each_metal_has)": "In at 2.09 Å (6 O), In at 2.23 Å (5 O); H at 0.980 Å", "from_the_defect_Å": 0.98, "in_the_perfect_film": "Ga at 1.77 Å (4 O), In at 2.05 Å (5 O), In at 2.15 Å (6 O)", "moved_from_there_Å": 2.55, "in_the_perfect_film_in_r²SCAN": {"C_Q_MHz": 5.57, "η": 0.32}, "C_Q_MHz": {"r²SCAN": 4.63, "LAK": -4.83, "HSE06": 4.81}, "η": {"r²SCAN": 0.94, "LAK": 0.9, "HSE06": 0.88}}, {"nucleus": "¹¹⁵In of atom 9", "is": "a metal with a share of the trapped electrons", "neighbours": "O at 2.15, 2.18, 2.23 and 2.27 Å; nearest metal In at 2.77 Å", "from_the_defect_Å": 3.96, "in_the_perfect_film": "O at 2.10, 2.12, 2.13, 2.19, 2.22 and 2.45 Å; nearest metal Ga at 3.02 Å", "moved_from_there_Å": 0.15, "s_electrons_gained_in_r²SCAN": 0.16, "in_the_perfect_film_in_r²SCAN": {"C_Q_MHz": -201, "η": 0.97}, "C_Q_MHz": {"r²SCAN": -252, "LAK": -271, "HSE06": -273}, "η": {"r²SCAN": 0.84, "LAK": 0.77, "HSE06": 0.8}}], "other_atoms_within_4_Å": {"columns": "the atom (and its neighbours), its distance from the defect in Å, C_Q in MHz in the perfect film in r²SCAN, the same here in r²SCAN, LAK and HSE06, and η here in r²SCAN", "rows": ["O 170 (Ga3) 1.66 5.21 4.80 4.55 4.97 0.78", "Ga 53 (4 O) 2.40 -7.1 -9.2 -9.0 -9.4 0.47", "In 30 (5 O) 2.55 281 271 279 290 0.58", "In 5 (6 O, was 5 O) 2.55 -183 166 165 175 0.30", "Ga 70 (4 O, was 5 O) 2.56 -16.8 13.4 13.5 14.0 0.94", "O 75 (Ga3) 2.59 5.23 5.90 5.53 6.08 0.58", "O 151 (In2Ga) 2.63 2.50 3.03 2.79 3.14 0.63", "O 164 (InGa2) 2.74 5.02 4.91 4.61 5.01 0.76", "Ga 41 (6 O) 2.78 13.1 -16.5 -16.6 -17.0 0.09", "O 154 (In2Ga) 2.82 5.97 5.32 4.98 5.53 0.46", "Ga 59 (4 O) 3.00 25.3 25.5 25.8 26.4 0.55", "O 77 (InGa2) 3.21 4.88 5.28 4.97 5.50 0.38", "O 91 (In2Ga, was In4) 3.33 1.52 5.89 5.50 6.10 0.66", "O 125 (InGa2) 3.47 5.15 4.87 4.50 5.13 0.25", "O 156 (In2Ga) 3.53 5.10 5.61 5.23 5.88 0.17", "O 145 (In4, was In3) 3.73 4.68 -3.35 -3.14 -3.57 0.20", "O 169 (In3Ga, was In2Ga) 3.78 5.40 -3.40 -3.29 -3.50 0.71", "O 176 (InGa2, was InGa3) 3.82 3.49 5.03 4.83 5.18 0.09", "Ga 46 (4 O) 3.91 -9.2 -10.3 -10.2 -10.8 0.82"]}, "run_times": ["r²SCAN ground state, with core levels and field gradients, in VASP, 2 runs (180 to 181 atoms): 792 to 876 s each on 16 vCPUs (AMD EPYC, Intel Xeon).", "LAK ground state, with core levels and field gradients, in VASP (181 atoms): 652 s on 16 vCPUs (AMD EPYC).", "HSE06 ground state, with core levels and field gradients, in VASP (181 atoms): 3,952 s on 16 vCPUs (AMD EPYC)."]}